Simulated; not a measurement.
{"formula": "BH3Se", "space_group": "Pmc2_1", "property": "band gap", "method": {"name": "HSE06, without phonons or spin–orbit coupling, but for the values that name the coupling", "program": "dft", "known_error": "In our tests on crystals other than halides to which it gave 4 to 6 eV, HSE06 missed 14 measured band gaps by 0.4 eV on average, nearly always too narrow, and 28 edges of absorption by as much, either way."}, "notes": ["HSE06's band edges were sought on its k-mesh, at points where the ground state's bands lie at or near their edges, and where its own levels pointed to a narrower gap. So a place that symmetry doesn't fix is usually taken from those bands, and is only rough.", "Coordinates of k are in the reciprocal axes of the conventional cell."], "values": {"band_gap_eV": 5.45, "gap_type": "indirect", "valence_top_at": "Γ", "conduction_bottom_at": "near k = (0.39, 0, 0)", "least_direct_gap_eV": 5.55, "least_direct_gap_at": "Γ", "band_gap_with_spin_orbit_eV": 5.42}, "structure": {"cell": {"a": 3.266, "b": 4.241, "c": 8.633}, "sites": [["B", "2a", 0, 0.1284, 0], ["H", "2a", 0, 0.1525, 0.4879], ["H", "2a", 0, 0.2808, 0.8829], ["H", "2b", 0.5, 0.0313, 0.244], ["Se", "2b", 0.5, 0.2851, 0.1279]], "relaxed_in": "r²SCAN+rVV10", "starting_structure": "a calculated one from the Alexandria database"}, "ground_state": {"method": "r²SCAN+rVV10", "program": "dft", "energy_above_hull_meV_per_atom": 0, "band_gap_eV": 4.68, "magnetic_order": "none"}, "notes_on_the_results": {"notes": ["The gap with spin–orbit coupling is HSE06's, less the 0.03 eV that the coupling takes from the gap in r²SCAN on this structure."]}, "run_times": {"this_property": ["HSE06 single point with band energies (10 atoms, 64 k-points, bands at 3 k-points): 10 s on 16 vCPUs (AMD EPYC).", "r²SCAN single point, 2 runs (10 atoms): 5 s (80 k-points) and 11 s (288 k-points) on 4 vCPUs (AMD EPYC).", "r²SCAN single point with band energies, 3 runs (10 atoms, 80 k-points): from 5 s (bands at 43 k-points) to 9 s (bands at 115 k-points) on 4 vCPUs (AMD EPYC), summing to 19 s.", "r²SCAN+SOC single point with band energies (10 atoms, 80 k-points, with a search for the band edges over many further k-points): 9 s on 16 vCPUs (AMD EPYC).", "Together these used 7.4 vCPU-minutes.", "Of these, the runs added for a study of the band edges with spin–orbit coupling (methods run: r²SCAN, r²SCAN+SOC) used 4.7 vCPU-minutes.", "A calculation may also rest on runs that weren't added for it."]}}